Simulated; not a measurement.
{"film": "amorphous In–Ga oxide (In:Ga = 3:1)", "defect": "one added O", "series": "Added O atoms in amorphous In–Ga oxide (In:Ga = 3:1), from site to site", "method": "Plane-wave PAW DFT in our DFT code, at the one k-point (¼, ¼, ¼) and at the film's own fixed lattice. r²SCAN found the structures, with the middle of a smooth cutoff at 330 eV in the searches and then at 540 eV. HSE06, DD-PBE0 and HISS are single points at those structures, at 510 eV. DD-PBE0 has 1/ε∞ = 0.255 of exact exchange, by the film's calculated ε∞, and HISS is a double range-separated hybrid. An even number of electrons was relaxed without spin, and then tested for a lower magnetic state in r²SCAN, but in the hybrids only at a peroxide's saddles with a narrow gap. \"HSE06, relaxed\" is no single point, but has each structure converged again in HSE06. At each charge DFT relaxed starting structures about the site. Where a first round of those gave a form of the wanted sort, with an even number of electrons, a learned potential proposed more. The lowest form of that sort was taken, which needn't be the lowest in the cell. Where hops were searched, it then settled, step by step, into any lower minimum that it reaches with its charge kept, either over less than 0.2 eV or, if that minimum is no hop away, by a way no higher than its lowest hop. The film wasn't annealed about it. At −2 the added O is an oxide ion like the rest, and is taken to be the one that is left over when all O are matched to the perfect film's sites by the least movement. At 0 two O are bonded, as a peroxide. The first starts lay within about 3.5 Å of the chosen O, and were followed wherever they relaxed to. The charge −1, which has one hole within 4.2 Å of the added O, was searched from their forms. A single hole counts as trapped if two atoms have at least 0.45 of its spin in r²SCAN, by Hirshfeld's moments. r²SCAN tends to spread a hole, and to distort the film too little about it. It may find none where a hybrid would, and the hybrids' single points may bind one too weakly. That, or a missed form, would make the correlation energy U too low. So a hole was also relaxed in HSE06 directly, with the metals pushed back from one O near the defect, and the spin set there. It began from r²SCAN's lowest minimum, or from the form with no hole, and r²SCAN's starts may include its result. In \"HSE06, relaxed\", levels and comparisons between sites take the lower of the two forms, unless that hole went over 4.2 Å away. Where it's over 0.1 eV the lower, those comparisons leave out the other methods' values that involve this charge, as a film's means always do. They leave out those values in every method where HSE06's hole didn't stay at the defect, and r²SCAN's lies over 0.2 eV above one that spread or went elsewhere. A formation energy has the Fermi level at the same method's conduction edge, counts O from ½O₂ at rest, and has Kumagai and Oba's correction for a charge's images. A level (q/q′) is the Fermi level at which those charges' lowest forms tie. Unless they say otherwise, levels are counted from the same method's conduction edge in the perfect cell, with its atoms at rest, so a positive one is in the band. The valence edge is that cell's highest filled level, and a level under it means that the holes would rather be in the band. Two charges' forms may lie at different places, and what is calculated from both then includes the energy of that move. The edges are from a 2×2×2 mesh through Γ. Electrons that spread over more than a quarter of the atoms are the band's, and give no value. Atoms' charges and spins, lengths and harmonic wavenumbers are r²SCAN's, the last with all but the defect's own atoms held. A free energy adds the ideal gases, those atoms' modes and an O₂'s spin states, less the chosen O's three modes for each O of the film that those atoms include or replace, and no other change in the film's vibrations or edges. To see whether the glass itself had relaxed, each of r²SCAN's forms was undone and relaxed, which can miss a gain. A form one hop away wasn't, and may include one. It's the end of a hop that was recorded, and others may end lower. In, Ga and Zn count as bonded to O, F or N within 2.65, 2.35 and 2.5 Å, and to Cl within 0.35 more. Two anions are bonded within 2.1 Å, or 2.3 with Cl. A metal's count of O leaves out an added O₂. Its bond to O is broken or made if it passes that length by 0.15 Å on both sides. Coordinates are in Å from the middle of the defect's anions, or from the O that has most of a lone hole, as are a form's distances to the chosen site and to other forms. The film's change leaves out any atom that is added or taken out, with its bonds.", "film's_making": "The film is modelled by 8 cubic, periodic and stoichiometric cells of 180 atoms, with no surface and no hydrogen of their own. A learned potential cooled each from a melt, at 10 K/ps from 1,900 to 700 K, at no pressure. r²SCAN relaxed the cells to zero pressure, though a cube keeps a shear stress of about 1 GPa, and aged them: it put a vacancy (neutral, and +2) or a proton at each O, or a hydride beside each metal atom, relaxed, undid that and relaxed again, and kept any form that was over 0.04 eV lower with no O–O or metal–metal bond. A wider search can still find lower ones. A sputtered or ALD film isn't made so, and its structure may differ.", "known_errors": "At 30 sites of ten such defects in three compositions, r²SCAN's search was repeated with up to twice the starts and other random shakes. Of their 55 forms, 51 kept their energy within 0.05 eV. The other four differed by 0.3 to 0.5 eV (20 to 35% of r²SCAN's mean gap), two each way, so a search can miss a lower form. In cells four times as large, relaxed again in r²SCAN at the lower cutoff and with no new search, 55 formation energies moved by 0.13 eV, and 39 levels by 0.12 (root mean squares; both about 9% of that gap). Those of charged added O, of two holes and of two trapped electrons moved by up to 0.5. At the same structures, 16 r²SCAN levels differed in VASP by 0.04 eV, and 47 formation energies by 0.08 (root mean squares; 3 and 6% of that gap). From each method's conduction edge, 27 two-electron levels of added O, and of N, F or Cl in an O's place, lay on average 0.60 eV higher in r²SCAN than in the RPA with G₀W₀'s edge, and 0.42 higher in HSE06 (20 and 14% of G₀W₀'s gap). DD-PBE0's and HISS's differed from the RPA's by 2 and 4% of it (root mean squares).", "lab_check": "No energy or level of this defect in an amorphous film was compared with a measurement, so those and their trends with composition are unchecked. We found no sound measured energy of a peroxide of In, Ga or Zn. In crystals, the enthalpies of making Li₂O₂, SrO₂ and BaO₂ from their metals' oxides and O₂ were compared with measured ones, at 298 K and with r²SCAN's harmonic modes. HSE06's were too high by 0.29 eV for each added O (a root mean square; 49% of their size), which misses our bar of 0.2 eV, DD-PBE0's by 49%, HISS's by 41% and r²SCAN's by 27%. HSE06's changes between metals were off by 17% of the measured changes, within our bar of 50%. HSE06's gap of amorphous InGaZnO₄ is 21% under measured ones, and DD-PBE0's and HISS's are 8 to 9% over.", "cell": {"atoms": "In54 Ga18 O108", "side_Å": 13.25, "film's_density_g/cm³": 6.51}, "site": "cell 8, site 91, an O that was chosen at random, apart from its cell's others", "cell's_gap_eV": {"r²SCAN": 1.32, "HSE06": 2.29, "DD-PBE0": 3.03, "HISS": 3.22, "HSE06, relaxed": 2.32}, "calculated_static_permittivity_in_the_correction": 15.0, "charges": [{"charge": "0", "starting_structures": "42", "it_is": "a peroxide ion", "bonds": ["O–O at 1.452 Å"], "its_anions": [{"atom": "O", "its_metals_(and_how_many_O_each_has)": "In at 2.18 Å (6 O), In at 2.20 Å (6 O), In at 2.37 Å (7 O)", "Bader_charge_e": -0.73}, {"atom": "O", "its_metals_(and_how_many_O_each_has)": "Ga at 2.14 Å (5 O), In at 2.19 Å (6 O)", "Bader_charge_e": -0.66}], "from_the_chosen_site_Å": 3.06, "film's_change": {"furthest_move": "O by 0.38 Å", "bonds_broken": "1 Ga–O"}, "atoms_within_3.5_Å_xyz": "O 0.13 -0.71 0.05; O -0.13 0.71 -0.05; In -1.73 -1.78 -0.31; Ga 0.77 1.75 -1.69; In 1.14 -1.31 1.91; In 0.64 1.94 1.59; In 1.81 -1.64 -1.35; O 1.80 0.27 -2.15; O -0.34 0.17 2.87; O 2.22 0.57 1.96; O 1.07 2.87 -0.23; O -2.76 -0.64 1.28; O 0.01 -2.81 -1.33; O -0.67 1.42 -2.84; O -2.94 -0.42 -1.45; O 2.92 -1.63 0.59; O -2.60 2.30 -0.32", "its_own_atoms'_wavenumbers_cm⁻¹": [933, 454, 438, 354, 322, 222], "highest_filled_Kohn–Sham_level,_where_it's_over_the_valence_edge_and_lies_at_the_defect,_from_the_conduction_edge_eV": {"r²SCAN": -0.91, "HSE06": -1.97, "DD-PBE0": -2.71, "HISS": -2.97, "HSE06, relaxed": -1.96}, "formation_energy_eV": {"r²SCAN": 0.91, "HSE06": 1.02, "DD-PBE0": 1.01, "HISS": 0.89, "HSE06, relaxed": 1.02}, "to_add_for_a_free_energy_eV": {"against": "0.2 bar of O₂"}}, {"charge": "−1", "starting_structures": "16, of which 12 trapped their charge on other atoms", "its_anions": [{"atom": "O", "its_metals_(and_how_many_O_each_has)": "Ga at 1.90 Å (4 O), Ga at 2.08 Å (6 O), In at 2.14 Å (7 O), In at 2.49 Å (7 O)", "Bader_charge_e": -1.08, "spin": 0.39}], "atoms_with_at_least_0.1_of_the_hole's_spin": [{"atom": "O", "its_metals_(and_how_many_O_each_has)": "In at 2.18 Å (6 O), In at 2.22 Å (7 O), In at 2.30 Å (6 O), In at 2.33 Å (7 O)", "Bader_charge_e": -1.05, "spin": 0.44, "is_the_defect's_own_atom": false}, {"atom": "O", "its_metals_(and_how_many_O_each_has)": "Ga at 1.90 Å (4 O), Ga at 2.08 Å (6 O), In at 2.14 Å (7 O), In at 2.49 Å (7 O)", "Bader_charge_e": -1.08, "spin": 0.39, "from_the_first_Å": 2.19, "is_the_defect's_own_atom": true}], "from_the_chosen_site_Å": 5.3, "film's_change": {"furthest_move": "O by 0.98 Å", "move_over_0.5_Å": "2 O", "bonds_broken": "1 In–O and 1 Ga–O", "bonds_made": "2 In–O"}, "atoms_within_3.5_Å_xyz": "O 0.00 0.00 0.00; Ga -0.37 1.70 0.75; Ga -1.06 -1.06 1.44; In 0.68 0.44 -1.98; O 2.14 0.42 -0.17; In 1.77 -1.53 0.83; O -1.53 0.85 1.88; O -0.06 -2.55 0.42; O -0.93 2.26 -0.93; O 0.64 -0.84 2.48; O -2.53 -1.54 0.16; O 0.43 -1.56 -2.56; In -1.12 -2.57 -1.47; O 0.79 3.04 1.20; O 1.69 2.38 -1.89", "formation_energy_eV": {"r²SCAN": 1.1, "HSE06": 1.32, "DD-PBE0": 0.99, "HISS": 0.86, "HSE06, relaxed": 1.28}, "of_which_the_images'_correction_in_r²SCAN_eV": 0.08, "the_hole_as_it_relaxed_in_HSE06_directly,_with_that_method's_lengths_and_spins": {"its_anions": [{"atom": "O", "its_metals_(and_how_many_O_each_has)": "Ga at 1.89 Å (4 O), In at 2.12 Å (6 O), Ga at 2.13 Å (6 O), In at 2.50 Å (7 O)", "spin": 0.41}], "atoms_with_at_least_0.1_of_the_hole's_spin": [{"atom": "O", "its_metals_(and_how_many_O_each_has)": "In at 2.19 Å (6 O), In at 2.21 Å (7 O), In at 2.33 Å (6 O), In at 2.35 Å (6 O)", "spin": 0.47, "is_the_defect's_own_atom": false}, {"atom": "O", "its_metals_(and_how_many_O_each_has)": "Ga at 1.89 Å (4 O), In at 2.12 Å (6 O), Ga at 2.13 Å (6 O), In at 2.50 Å (7 O)", "spin": 0.41, "from_the_first_Å": 2.14, "is_the_defect's_own_atom": true}], "from_the_chosen_site_Å": 5.27, "from_the_other_charges'_forms_Å": {"0": 4.3, "−2": 0.3}, "film's_change": {"furthest_move": "O by 0.97 Å", "move_over_0.5_Å": "2 O", "bonds_broken": "1 In–O and 1 Ga–O", "bonds_made": "2 In–O"}, "formation_energy_eV": {"HSE06, relaxed": 1.28}}}, {"charge": "−2", "starting_structures": "39", "it_is": "an oxide ion", "its_anions": [{"atom": "O", "its_metals_(and_how_many_O_each_has)": "Ga at 1.87 Å (4 O), Ga at 1.93 Å (6 O), In at 2.12 Å (6 O), In at 2.64 Å (7 O)", "Bader_charge_e": -1.32}], "from_the_chosen_site_Å": 5.22, "film's_change": {"furthest_move": "O by 1.11 Å", "move_over_0.5_Å": "2 O", "bonds_broken": "2 In–O and 1 Ga–O", "bonds_made": "2 In–O"}, "atoms_within_3.5_Å_xyz": "O 0.00 0.00 0.00; Ga -0.09 1.67 0.84; Ga -0.81 -1.01 1.44; In 1.03 0.41 -1.80; O 2.54 0.42 -0.14; O 0.23 -2.53 0.46; O -1.23 0.93 2.08; In 2.05 -1.44 0.84; O -0.66 2.46 -0.74; O 0.94 -0.75 2.49; O -2.31 -1.59 0.21; In -0.84 -2.52 -1.41; O 0.73 -1.54 -2.52; O 1.11 2.99 1.31", "its_own_atoms'_wavenumbers_cm⁻¹": [598, 562, 289], "formation_energy_eV": {"r²SCAN": 0.16, "HSE06": 0.02, "DD-PBE0": -0.64, "HISS": -1.03, "HSE06, relaxed": -0.04}, "of_which_the_images'_correction_in_r²SCAN_eV": 0.34, "to_add_for_a_free_energy_eV": {"against": "0.2 bar of O₂", "100 °C": 0.4}}], "between_the_charges'_forms_in_r²SCAN_Å": {"0 and −1": 4.3, "0 and −2": 4.2, "−1 and −2": 0.3}, "levels_from_the_conduction_edge_eV": {"(0/−2)": {"r²SCAN": -0.37, "HSE06": -0.5, "DD-PBE0": -0.83, "HISS": -0.96, "HSE06, relaxed": -0.53}, "(0/−1)": {"r²SCAN": 0.19, "HSE06": 0.29, "DD-PBE0": -0.02, "HISS": -0.02, "HSE06, relaxed": 0.26}, "(−1/−2)": {"r²SCAN": -0.94, "HSE06": -1.3, "DD-PBE0": -1.63, "HISS": -1.9, "HSE06, relaxed": -1.32}}, "those_levels_over_the_valence_edge_eV": {"(0/−2)": {"r²SCAN": 0.95, "HSE06": 1.79, "DD-PBE0": 2.2, "HISS": 2.27, "HSE06, relaxed": 1.79}, "(0/−1)": {"r²SCAN": 1.51, "HSE06": 2.59, "DD-PBE0": 3.0, "HISS": 3.2, "HSE06, relaxed": 2.58}, "(−1/−2)": {"r²SCAN": 0.39, "HSE06": 1.0, "DD-PBE0": 1.4, "HISS": 1.33, "HSE06, relaxed": 1.0}}, "correlation_energy_U,_the_second_electron's_level_less_the_first's_eV": {"r²SCAN": -1.12, "HSE06": -1.59, "DD-PBE0": -1.61, "HISS": -1.88, "HSE06, relaxed": -1.57}, "stablest_of_these_charges_at_the_conduction_edge,_before_any_hop": {"r²SCAN": "−2", "HSE06": "−2", "DD-PBE0": "−2", "HISS": "−2", "HSE06, relaxed": "−2"}, "those_methods_agree_on_it": true, "notes": ["At charge −2, this is the form into which it settled while its hops were searched, 0.03 eV under the first search's lowest in r²SCAN."], "note_on_the_runs": "A run of rough relaxations has up to four, with the time of all and the steps of the longest.", "run_times": ["rough r²SCAN relaxations of a search, in our DFT code, 47 runs (180 to 181 atoms): 102 to 1,916 s each on 4 vCPUs (AMD EPYC, AMD EPYC 9755, Intel Xeon).", "relaxations with a learned potential, and not DFT, 2 runs (181 atoms): 7 to 8 s each on one shared H100.", "r²SCAN relaxation and single point, in our DFT code, 7 runs (180 to 181 atoms): 222 to 684 s each on 8 vCPUs (AMD EPYC, AMD EPYC 9755, Intel Xeon).", "single points in HSE06, DD-PBE0, HISS, with the search for lower states, in our DFT code, 7 runs (180 to 181 atoms): 40 to 132 s each on one H100.", "HSE06 relaxation and single point, in our DFT code, 9 runs (180 to 181 atoms): 22 to 64 s each on one H100.", "r²SCAN force constants by finite differences, in our DFT code, 4 runs (180 to 181 atoms): 299 to 438 s each on 8 vCPUs (AMD EPYC, AMD EPYC 9755, Intel Xeon).", "the molecule O₂ in each method, in our DFT code (2 atoms): 43 s on one H200.", "rough r²SCAN relaxations of a search, in our DFT code (180 atoms): 46 s on 8 vCPUs (AMD EPYC).", "single points in r²SCAN, HSE06, DD-PBE0, HISS, with the search for lower states, in our DFT code (180 atoms): 147 s on one H100.", "single points in HSE06, with the search for lower states, in our DFT code (180 atoms): 44 s on one H100."]}